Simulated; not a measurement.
{"series": "Loss of Cl from InClₙF₃₋ₙ as a radical, in the gas", "what_changes": "the number of Cl ligands, n", "about": "These values are gathered from the members' own records, and the series may have further members that aren't given here. A pair of members is compared in the methods that have both. The methods disagree on it if two put it in opposite orders, each by more than any stated margin, and it's otherwise too close to tell if one is within that margin. Signs are counted likewise. A percentage is null where the mean size is within the margin. Agreement between methods doesn't show that they're right.", "quantities": [{"quantity": "the reaction's enthalpy at 298 K, in kJ/mol", "methods_and_checks": ["Single points, in Gaussian bases, on PBE0-D3(BJ) structures, with shared vibrational and spin–orbit terms. CCSD(T) is in a triple-zeta basis, with MP2's correction to quadruple zeta. A member may never have been made. The check that follows covers only the members that are marked as within it. On 36 measured main-group bond enthalpies (nearly all to H, halogens or alkyls, and none of them to Ga or In), ωB97M-V is off by a mean of 10 kJ/mol (3.1%), and passes the marks that were set beforehand."], "members": [{"member": "InF2Cl", "ωB97M-V": 354.7, "PBE0-D3(BJ)": 345.7, "r²SCAN-D4": 345.9, "ωB97M(2)": 351.1, "CCSD(T)": 348.2}, {"member": "InFCl2", "ωB97M-V": 358.9, "PBE0-D3(BJ)": 349.4, "r²SCAN-D4": 350.0, "ωB97M(2)": 356.1, "CCSD(T)": 351.4}, {"member": "InCl3", "ωB97M-V": 361.9, "PBE0-D3(BJ)": 352.0, "r²SCAN-D4": 352.8, "ωB97M(2)": 360.0, "CCSD(T)": 353.5}], "agreement": {"margin": 4.0, "all methods": {"on_each_member's_sign": {"agree": 3, "disagree": 0}, "on_each_pair's_order": {"agree": 1, "disagree": 0, "too_close_to_tell": 2}}, "PBE0-D3(BJ) against ωB97M-V": {"on_each_member's_sign": {"agree": 3, "disagree": 0}, "on_each_pair's_order": {"agree": 1, "disagree": 0, "too_close_to_tell": 2}, "mean_difference": -9.47, "mean_absolute_difference_as_percent_of_the_mean_size": 2.6, "mean_absolute_difference_in_changes_between_members_as_percent_of_their_mean_size": 12.5}, "r²SCAN-D4 against ωB97M-V": {"on_each_member's_sign": {"agree": 3, "disagree": 0}, "on_each_pair's_order": {"agree": 2, "disagree": 0, "too_close_to_tell": 1}, "mean_difference": -8.93, "mean_absolute_difference_as_percent_of_the_mean_size": 2.5, "mean_absolute_difference_in_changes_between_members_as_percent_of_their_mean_size": 4.2}, "ωB97M(2) against ωB97M-V": {"on_each_member's_sign": {"agree": 3, "disagree": 0}, "on_each_pair's_order": {"agree": 2, "disagree": 0, "too_close_to_tell": 1}, "mean_difference": -2.77, "mean_absolute_difference_as_percent_of_the_mean_size": 0.8, "mean_absolute_difference_in_changes_between_members_as_percent_of_their_mean_size": 23.6}, "CCSD(T) against ωB97M-V": {"on_each_member's_sign": {"agree": 3, "disagree": 0}, "on_each_pair's_order": {"agree": 1, "disagree": 0, "too_close_to_tell": 2}, "mean_difference": -7.47, "mean_absolute_difference_as_percent_of_the_mean_size": 2.1, "mean_absolute_difference_in_changes_between_members_as_percent_of_their_mean_size": 26.4}}}, {"quantity": "the length of the bond that breaks, in Å", "methods_and_checks": ["Relaxed in PBE0-D3(BJ), in the DFT code. On 33 measured gas-phase bond lengths, PBE0-D3(BJ) is off by a mean of 0.009 Å (0.5%), and passes the marks that were set beforehand."], "members": [{"member": "InF2Cl", "PBE0-D3(BJ)": 2.278}, {"member": "InFCl2", "PBE0-D3(BJ)": 2.287}, {"member": "InCl3", "PBE0-D3(BJ)": 2.295}]}]}